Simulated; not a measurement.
{"formula": "Y2Mn2O7", "space_group": "Fd-3m", "property": "phonon spectrum", "method": {"name": "harmonic phonons by finite displacements in r²SCAN+U", "program": "The DFT code for the forces and phonopy 4.13 for the interpolation, with our own scripts for the force constants and sums", "known_error": "In our tests of r²SCAN on magnetic insulators, mostly with a U, the highest optical frequency at Γ, without any longitudinal shift, was typically 1% from the measured one and at worst 35% (17 crystals), and the entropy, which lacks the spins' part, up to 22% too low (4)."}, "notes": ["The force constants are from frozen waves at 3 distinct wavevectors, on a superlattice that is at least 14 Å across.", "The LO–TO splitting is from Born charges and ε∞ found by perturbation theory with PBEsol+U, on the crystal as relaxed in PBEsol+U, with a U of 3.9 eV on Mn, so the longitudinal modes and the highest frequency are less sure than the rest.", "The sums over the modes are given whether or not the crystal survives to each temperature, and leave out anharmonicity, thermal expansion and the spins' part.", "An instability between the calculated wavevectors could be missed, as could a weak one to a uniform strain.", "The Debye temperature is that of a Debye spectrum with the same mean frequency, and can lie far from the usual one, which rests on the sound waves.", "The dispersion's lines are in the reciprocal axes of the conventional cell, and run from Γ up to the wave that doubles the primitive cell. A point with * is interpolated, which is least sure for the lowest branches, and can make a real mode imaginary. At ζ = 0 the longitudinal modes have their shift for that direction.", "The remaining notes are on the crystal's structure and ground state.", "In our tests on oxides, the gap in r²SCAN with a U missed measured ones by 0.5 eV on average, and was about as often too wide as too narrow.", "r²SCAN+U can choose the wrong magnetic order, or give one to a crystal that really has none."], "values": {"has_imaginary_modes": false, "highest_frequency_cm-1": 732, "optical_frequencies_at_gamma_cm-1": [74, 74, 74, 134, 134, 151, 151, 151, 195, 195, 195, 236, 236, 236, 280, 280, 280, 282, 282, 298, 298, 298, 331, 340, 340, 340, 346, 346, 346, 367, 367, 367, 383, 383, 400, 451, 451, 451, 459, 459, 459, 494, 494, 494, 503, 516, 516, 517, 553, 553, 553, 572, 572, 572, 601, 601, 601, 602, 602, 602, 701, 701, 701], "frequencies_at_zone_boundary_cm-1": {"L": [76, 92, 92, 107, 107, 134, 134, 163, 163, 167, 189, 189, 208, 212, 233, 233, 247, 248, 248, 266, 266, 275, 309, 309, 311, 312, 333, 336, 336, 339, 341, 360, 360, 373, 373, 389, 429, 429, 446, 446, 450, 450, 466, 476, 482, 489, 489, 506, 506, 513, 521, 521, 571, 588, 590, 590, 594, 594, 595, 601, 612, 612, 665, 711, 711, 726], "X": [90, 90, 114, 114, 122, 122, 147, 147, 165, 165, 192, 192, 225, 225, 240, 240, 254, 254, 265, 265, 269, 269, 280, 280, 306, 306, 312, 312, 347, 347, 365, 365, 370, 370, 399, 399, 434, 434, 436, 436, 451, 451, 459, 459, 482, 482, 503, 503, 506, 506, 516, 516, 584, 584, 587, 587, 602, 602, 605, 605, 605, 605, 694, 694, 724, 724]}, "dispersion_cm-1": {"(ζ, 0, 0)": {"ζ = 0": [0, 0, 0, 74, 74, 74, 134, 134, 151, 151, 167, 195, 195, 199, 236, 236, 236, 280, 280, 280, 282, 282, 298, 298, 305, 331, 340, 340, 340, 346, 346, 346, 367, 367, 370, 383, 383, 400, 451, 451, 459, 459, 459, 493, 494, 494, 503, 516, 516, 517, 529, 553, 553, 572, 572, 572, 601, 601, 601, 602, 602, 602, 655, 701, 701, 701], "ζ = 1/2*": [71, 71, 88, 88, 91, 129, 130, 149, 164, 164, 186, 190, 190, 215, 215, 224, 252, 262, 262, 272, 282, 294, 294, 295, 304, 311, 335, 337, 347, 347, 348, 360, 360, 375, 379, 379, 403, 415, 445, 445, 455, 458, 458, 477, 494, 497, 500, 500, 505, 512, 534, 534, 564, 576, 581, 581, 594, 599, 599, 606, 606, 613, 669, 704, 712, 712], "ζ = 1": [90, 90, 114, 114, 122, 122, 147, 147, 165, 165, 192, 192, 225, 225, 240, 240, 254, 254, 265, 265, 269, 269, 280, 280, 306, 306, 312, 312, 347, 347, 365, 365, 370, 370, 399, 399, 434, 434, 436, 436, 451, 451, 459, 459, 482, 482, 503, 503, 506, 506, 516, 516, 584, 584, 587, 587, 602, 602, 605, 605, 605, 605, 694, 694, 724, 724]}, "(ζ, ζ, 0)": {"ζ = 0": [0, 0, 0, 74, 74, 74, 134, 134, 151, 151, 167, 195, 195, 199, 236, 236, 236, 280, 280, 280, 282, 282, 298, 298, 305, 331, 340, 340, 340, 346, 346, 346, 367, 367, 370, 383, 383, 400, 451, 451, 459, 459, 459, 493, 494, 494, 503, 516, 516, 517, 529, 553, 553, 572, 572, 572, 601, 601, 601, 602, 602, 602, 655, 701, 701, 701], "ζ = 1/2*": [83, 92, 95, 95, 109, 126, 139, 159, 163, 181, 189, 192, 193, 211, 217, 238, 239, 258, 259, 266, 275, 297, 298, 301, 304, 308, 327, 329, 333, 352, 352, 361, 361, 372, 382, 390, 419, 424, 440, 444, 452, 460, 462, 472, 482, 490, 497, 500, 507, 509, 524, 525, 574, 579, 585, 589, 594, 597, 600, 606, 611, 612, 667, 705, 712, 727], "ζ = 1": [90, 90, 114, 114, 122, 122, 147, 147, 165, 165, 192, 192, 225, 225, 240, 240, 254, 254, 265, 265, 269, 269, 280, 280, 306, 306, 312, 312, 347, 347, 365, 365, 370, 370, 399, 399, 434, 434, 436, 436, 451, 451, 459, 459, 482, 482, 503, 503, 506, 506, 516, 516, 584, 584, 587, 587, 602, 602, 605, 605, 605, 605, 694, 694, 724, 724]}, "(ζ, ζ, ζ)": {"ζ = 0": [0, 0, 0, 74, 74, 74, 134, 134, 151, 151, 167, 195, 195, 199, 236, 236, 236, 280, 280, 280, 282, 282, 298, 298, 305, 331, 340, 340, 340, 346, 346, 346, 367, 367, 370, 383, 383, 400, 451, 451, 459, 459, 459, 493, 494, 494, 503, 516, 516, 517, 529, 553, 553, 572, 572, 572, 601, 601, 601, 602, 602, 602, 655, 701, 701, 701], "ζ = 1/4*": [63, 63, 75, 90, 90, 115, 137, 137, 157, 157, 188, 192, 192, 215, 220, 232, 232, 265, 265, 275, 275, 297, 298, 306, 306, 318, 334, 340, 340, 343, 354, 354, 362, 362, 372, 386, 406, 406, 451, 451, 455, 455, 463, 477, 496, 496, 497, 504, 504, 515, 539, 539, 555, 572, 581, 581, 597, 597, 601, 605, 609, 609, 660, 706, 706, 714], "ζ = 1/2": [76, 92, 92, 107, 107, 134, 134, 163, 163, 167, 189, 189, 208, 212, 233, 233, 247, 248, 248, 266, 266, 275, 309, 309, 311, 312, 333, 336, 336, 339, 341, 360, 360, 373, 373, 389, 429, 429, 446, 446, 450, 450, 466, 476, 482, 489, 489, 506, 506, 513, 521, 521, 571, 588, 590, 590, 594, 594, 595, 601, 612, 612, 665, 711, 711, 726]}}, "density_of_states": {"bin_width_cm-1": 40, "percent_of_modes": [0, 1, 6, 5, 7, 5, 8, 8, 7, 7, 4, 9, 10, 2, 9, 6, 1, 3, 2]}, "mean_frequency_cm-1": 382, "mean_frequency_by_element_cm-1": {"Y": 179, "Mn": 330, "O": 455}, "debye_temperature_of_the_mean_frequency_K": 733, "widest_gap_cm-1": 40, "branch_groups": [{"branches": 62, "range_cm-1": [0, 615], "kinetic_energy_percent": {"O": 62, "Y": 19, "Mn": 19}}, {"branches": 4, "range_cm-1": [655, 732], "kinetic_energy_percent": {"O": 92}}], "zero_point_energy_meV_per_atom": 71.0, "vibrational_free_energy_meV_per_atom": {"50 K": 71, "100 K": 70, "200 K": 63, "298 K": 49, "600 K": -28, "1000 K": -186}, "vibrational_entropy_J_per_K_mol_atoms": {"50 K": 0.7, "100 K": 3.3, "200 K": 10.2, "298 K": 16.8, "600 K": 31.5, "1000 K": 43.6}, "isochoric_heat_capacity_J_per_K_mol_atoms": {"50 K": 1.9, "100 K": 6.2, "200 K": 14.1, "298 K": 18.5, "600 K": 23.0, "1000 K": 24.2}, "isochoric_specific_heat_at_298_K_J_per_g_K": 0.511, "mean_on_site_force_constant_N_per_m": {"Y": 231, "Mn": 409, "O": 215}, "rms_displacement_along_one_axis_at_298_K_Å": {"Y": 0.072, "Mn": 0.051, "O": 0.067}, "rms_displacement_along_one_axis_at_0_K_Å": {"Y": 0.037, "Mn": 0.034, "O": 0.052}}, "measured": ["The measured highest Raman-active phonon that isn't an LO mode is 591 cm⁻¹, by Raman scattering, on a powder (Karoblis et al., Inorganic Chemistry, 2023).", "A measured frequency includes anharmonicity, which a harmonic one leaves out, and a mode that the measurement doesn't see can lie higher.", "Measured: highest zone-centre phonon 591 cm⁻¹ (powder, Raman)."], "structure": {"origin_choice": 2, "cell": {"a": 9.915}, "sites": [["Y", "16c", 0, 0, 0], ["Mn", "16d", 0.5, 0.5, 0.5], ["O", "8a", 0.125, 0.125, 0.125], ["O", "48f", 0.4218, 0.125, 0.125]], "relaxed_in": "r²SCAN+U (U = 1.7 eV on Mn)", "starting_structure": "a measured one from the Crystallography Open Database"}, "ground_state": {"method": "r²SCAN+U", "program": "dft", "energy_above_hull_meV_per_atom": 0, "magnetic_order": "ferromagnetic"}, "notes_on_the_results": {"notes": ["The optical frequencies at Γ are without the shift of the longitudinal modes, which takes none above the highest.", "The zone's boundary is listed only where a wave doubles the cell. The softest mode there has 100% of its kinetic energy on Y, and moves the atoms mostly across the wavevector. Y moves furthest.", "The forces are those of its calculated ferromagnetic order at 0 K."]}, "run_times": {"this_property": ["r²SCAN+U single point (22 atoms, 128 k-points, spin-polarised): 29 s on 4 vCPUs (AMD EPYC).", "r²SCAN+U single point, 19 runs (spin-polarised): from 43 s (22 atoms, 128 k-points) to 2.8 min (44 atoms, 64 k-points) on 16 vCPUs (AMD EPYC), summing to 29 min.", "PBEsol+U single point, 2 runs (22 atoms, spin-polarised): 13 s (4×4×4 k-mesh) and 17 s (6×6×6 k-mesh) on 4 vCPUs (AMD EPYC).", "PBEsol+U relaxation (22 atoms, 4×4×4 k-mesh, spin-polarised, 5 steps): 18 s on 4 vCPUs (AMD EPYC).", "PBEsol+U single point with band energies (22 atoms, 6×6×6 k-mesh, bands at 20 k-points, spin-polarised): 10 s on 16 vCPUs (AMD EPYC).", "PBEsol+U single point with band energies (22 atoms, 6×6×6 k-mesh, bands at 5 k-points, spin-polarised): 18 s on 4 vCPUs (AMD EPYC).", "PBEsol+U DFPT permittivity and Born charges with their ground state (22 atoms, 5×5×5 k-mesh, 6×6×6 k-mesh for the field's response in a reduced basis, spin-polarised): 2.4 min on 16 vCPUs (AMD EPYC).", "phonopy, phonon spectrum and thermal properties from given force constants (22 atoms): 8 s on 4 vCPUs (Intel Xeon).", "phonopy, phonon density of states from given force constants (22 atoms): 3 s on 4 vCPUs (Intel Xeon).", "phonopy, phonon dispersion from given force constants (22 atoms): 2 s on 4 vCPUs (Intel Xeon).", "Together these used 8.5 vCPU-hours."]}}